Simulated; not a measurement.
{"formula": "AgSb2F12", "space_group": "P-1", "property": "electric field gradients and quadrupole couplings", "method": {"name": "r²SCAN+rVV10", "program": "dft", "known_error": "In our tests on 74 crystals, none a known magnet or with a U, 83 quadrupole couplings lay typically 10% from the measured ones, but small ones can be far off, and in four salts with nearly degenerate d orbitals Fe's Mössbauer splittings were mostly 1.6 to 3 times too large."}, "notes": ["The gradients are for atoms at rest. Vzz is the tensor's principal value of largest size. A coupling is the size of eQVzz/h, for the isotope's tabulated quadrupole moment Q (Stone, IAEA, INDC(NDS)-0833, 2021). A site's number counts its element's sites in the structure's order.", "Spin–orbit coupling is left out, which can move the gradients at and beside Sb. In our tests it moved some heavy elements' by next to nothing, and Bi's in Bi₂Se₃ by over half.", "The gradients are those of the magnetic state, whose order, uneven filling of the orbitals or slight distortion can give a site a gradient or an asymmetry that the structure's symmetry forbids. Where it makes a site's atoms differ, the largest is given. An NQR line leaves out the hyperfine field of that order, which would split it.", "The remaining notes are on the crystal's structure and ground state.", "Without a U, the gap in r²SCAN+rVV10 of a compound with moments on an open d shell can be several times too narrow.", "r²SCAN+rVV10 can choose the wrong magnetic order, or give one to a crystal that really has none."], "caution": "The crystal's structure or ground state is in some doubt; see the notes after the results.", "structure": {"cell": {"a": 5.009, "b": 5.343, "c": 8.516, "alpha": 76.8, "beta": 89.73, "gamma": 68.05}, "sites": [["Ag", "1a", 0, 0, 0], ["Sb", "2i", 0.2392, 0.5262, 0.7273], ["F", "2i", 0.1508, 0.2515, 0.2742], ["F", "2i", 0.1736, 0.2761, 0.6275], ["F", "2i", 0.1991, 0.2896, 0.9353], ["F", "2i", 0.3068, 0.7428, 0.8704], ["F", "2i", 0.3091, 0.7526, 0.546], ["F", "2i", 0.3623, 0.6955, 0.2214]], "relaxed_in": "r²SCAN+rVV10", "starting_structure": "a measured one from the Crystallography Open Database"}, "values": {"sites": {"Ag": {"Vzz_1e21_V_per_m2": -24.8, "asymmetry": 0.12}, "Sb": {"Vzz_1e21_V_per_m2": 5.68, "asymmetry": 0.74, "Vzz_axis": "at 52° to its shortest bond (to F)", "isotope": "121Sb", "quadrupole_coupling_size_MHz": 74.5, "highest_NQR_line_MHz": 20.6}, "F1": {"Vzz_1e21_V_per_m2": 17.1, "asymmetry": 0.05}, "F2": {"Vzz_1e21_V_per_m2": 17.1, "asymmetry": 0.05}, "F3": {"Vzz_1e21_V_per_m2": 15.7, "asymmetry": 0.39}, "F4": {"Vzz_1e21_V_per_m2": 14.9, "asymmetry": 0.48}, "F5": {"Vzz_1e21_V_per_m2": 17.8, "asymmetry": 0.03}, "F6": {"Vzz_1e21_V_per_m2": 17.0, "asymmetry": 0.06}}}, "ground_state": {"method": "r²SCAN+rVV10", "program": "dft", "energy_above_hull_meV_per_atom": 0, "magnetic_order": "antiferromagnetic", "kind_of_order_is_decided_in_this_method": false}, "notes_on_the_results": {"notes": ["By Löwdin's projections, Sb's p orbital along the axis of Vzz holds 0.48 electrons, and the two across it 0.49 each on average. These counts move charge from anions to cations, so they compare only between sites with like neighbours, and to about 0.03 electron. So small an imbalance says little about the gradient.", "The remaining notes are on the crystal's structure and ground state.", "Its volume ends 7% smaller than in the measured structure from which it began. The calculation leaves out thermal and zero-point expansion.", "The magnetic order is undecided, since the lowest states are too close to rank with confidence.", "The gap depends on the order: in r²SCAN+rVV10 and on the same k-points, another state, with a net moment of 1.0 μB per formula unit, has a gap that is 0.10 eV narrower."]}, "run_times": {"this_property": ["r²SCAN+rVV10 single point with electric field gradients (30 atoms, 112 k-points, spin-polarised): 42 s on 16 vCPUs (Intel Xeon).", "r²SCAN+rVV10 single point (30 atoms, 112 k-points, spin-polarised): 58 s on 16 vCPUs (Intel Xeon).", "Together these used 27 vCPU-minutes."]}}